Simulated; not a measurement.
{"formula": "Sr2MnNbO6", "space_group": "I4/m", "property": "Bader charges", "method": {"name": "r²SCAN+U (U = 1.7 eV on Mn), with Bader's analysis of the density", "program": "our DFT code", "known_error": "In our tests on over 100 crystals, our DFT code's and VASP's mean charges of an element differed by 0.01 e in the median, and by about 0.3 e at most, in perchlorates, where our DFT code's match a calculation with all the electrons."}, "notes": ["Sites are numbered by element in the order of the structure's list, and are given only where an element's atoms differ by 0.05 e or more.", "A Bader charge is not an oxidation state: in a salt it's usually smaller, and in an alloy it also counts how the atoms share the space.", "Our own script averages the atoms' charges, and gives any maximum of the density on a bond between two like atoms of a non-metal or metalloid to those atoms.", "The remaining notes are on the crystal's structure and ground state.", "In our tests on oxides, the gap in r²SCAN with a U missed measured ones by 0.5 eV on average, and was about as often too wide as too narrow.", "r²SCAN+U can choose the wrong magnetic order, or give one to a crystal that really has none.", "With a U, an order of the d orbitals can distort a crystal far more than it really does."], "caution": "The crystal's structure or ground state is in some doubt; see the notes after the results.", "values": {"mean_charges_e": {"Sr": 1.63, "Mn": 1.86, "Nb": 2.83, "O": -1.33}, "charges_of_unlike_sites_e": {"O1": -1.37, "O2": -1.31}, "mean_basin_volumes_Å3": {"Sr": 15.8, "Mn": 7.7, "Nb": 8.7, "O": 12.8}}, "structure": {"cell": {"a": 5.46, "c": 8.385}, "sites": [["Sr", "4d", 0, 0.5, 0.25], ["Mn", "2a", 0, 0, 0], ["Nb", "2b", 0, 0, 0.5], ["O", "4e", 0, 0, 0.2651], ["O", "8h", 0.2053, 0.2864, 0]], "relaxed_in": "r²SCAN+U (U = 1.7 eV on Mn)", "starting_structure": "a calculated one from the Alexandria database"}, "ground_state": {"method": "r²SCAN+U", "program": "our DFT code", "energy_above_hull_meV_per_atom": 0, "magnetic_order": "antiferromagnetic"}, "notes_on_the_results": {"notes": ["The remaining notes are on the crystal's structure and ground state.", "The crystal's relaxation began in space group P2_1/c with 20 atoms in the primitive cell, and ended within 0.03 Å of the higher symmetry of space group I4/m.", "In rougher runs, whose k-points may differ, another magnetic order lies only 0.9 meV per Mn below the one that is given, and has a gap in r²SCAN+U that is about 0.4 eV narrower."]}, "run_times": {"this_property": ["Our DFT code, r²SCAN+U single point with Bader charges (40 atoms, 96 k-points, spin-polarised): 97 s on 16 vCPUs (AMD EPYC)."]}}